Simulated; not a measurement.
{"formula": "ErPd2Si2", "space_group": "I4/mmm", "property": "Bader charges", "method": {"name": "r²SCAN, with Bader's analysis of the density", "program": "our DFT code", "known_error": "In our tests on ten compounds of lanthanides with 4f in the core, our DFT code's charge on the lanthanide was 0.03 to 0.08 e higher than VASP's, and no other element's differed by more."}, "notes": ["A Bader charge is not an oxidation state: in a salt it's usually smaller, and in an alloy it also counts how the atoms share the space.", "Our own script averages the atoms' charges, and gives any maximum of the density on a bond between two like atoms of a non-metal or metalloid to those atoms.", "Electrons between the atoms, as in an electride, count as an atom's unless the density has a maximum there.", "The remaining notes are on the crystal's structure and ground state.", "Er is calculated as trivalent, with its 4f electrons held in the core, so their moment and levels are left out. Its PAW file is pslibrary's, regenerated with an added f projector that was set by agreement with VASP."], "values": {"mean_charges_e": {"Er": 1.71, "Pd": -0.84, "Si": -0.01}, "mean_basin_volumes_Å3": {"Er": 15.5, "Pd": 18.6, "Si": 15.4}}, "structure": {"cell": {"a": 4.108, "c": 9.902}, "sites": [["Er", "2a", 0, 0, 0], ["Pd", "4d", 0, 0.5, 0.25], ["Si", "4e", 0, 0, 0.3838]], "relaxed_in": "r²SCAN", "starting_structure": "a measured one from the Crystallography Open Database"}, "ground_state": {"method": "r²SCAN", "program": "our DFT code", "energy_above_hull_meV_per_atom": 0, "magnetic_order_without_4f_moments": "none"}, "run_times": {"this_property": ["Our DFT code, r²SCAN single point with Bader charges (5 atoms, 1,125 k-points): 15 s on 4 vCPUs (AMD EPYC)."]}}